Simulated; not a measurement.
{"series": "Added F atoms in amorphous Ga–Zn oxide (Ga:Zn = 1:5)", "what_changes": "the site", "about": "These values are gathered from the members' own records, and the series may have further members that aren't given here. A pair of members is compared in the methods that have both. The methods disagree on it if two put it in opposite orders, each by more than any stated margin, and it's otherwise too close to tell if one is within that margin. Signs are counted likewise. A percentage is null where the mean size is within the margin. Agreement between methods doesn't show that they're right.", "quantities": [{"quantity": "the formation energy at charge −1, in eV", "methods_and_checks": ["Plane-wave PAW DFT in our DFT code, in periodic amorphous cells of about 72 metal atoms that a learned potential quenched and r²SCAN relaxed. r²SCAN found the structures, and the hybrids are single points there. DD-PBE0 has 1/ε∞ of exact exchange, and HISS is a double range-separated hybrid. Each site is an O that was chosen at random, apart from its cell's others. \"HSE06, relaxed\" is no single point, but has each structure converged again in HSE06. At each charge DFT relaxed starting structures about the site. Where a first round of those gave a form of the wanted sort, with an even number of electrons, a learned potential proposed more. The lowest form of that sort was taken, which needn't be the lowest in the cell. Where hops were searched, it then settled, step by step, into any lower minimum that it reaches with its charge kept, either over less than 0.2 eV or, if that minimum is no hop away, by a way no higher than its lowest hop. The film wasn't annealed about it. Only the ion F⁻ was searched, between the film's atoms or in the place of an O that it pushes out. The first starts lay within about 3.5 Å of the chosen O, and were followed wherever they relaxed to. A formation energy has the Fermi level at the same method's conduction edge, counts F from ½F₂ at rest, and has Kumagai and Oba's correction for a charge's images. A site that has no such form, as one that traps nothing, has no value. At 30 sites of ten such defects in three compositions, r²SCAN's search was repeated with up to twice the starts and other random shakes. Of their 55 forms, 51 kept their energy within 0.05 eV. The other four differed by 0.3 to 0.5 eV (20 to 35% of r²SCAN's mean gap), two each way, so a search can miss a lower form. In cells four times as large, relaxed again in r²SCAN at the lower cutoff and with no new search, 55 formation energies moved by 0.13 eV, and 39 levels by 0.12 (root mean squares; both about 9% of that gap). Those of charged added O, of two holes and of two trapped electrons moved by up to 0.5. At the same structures, 16 r²SCAN levels differed in VASP by 0.04 eV, and 47 formation energies by 0.08 (root mean squares; 3 and 6% of that gap). No energy or level of this defect in an amorphous film was compared with a measurement, so those and their trends with composition are unchecked. In crystals, the enthalpies of making ZnF₂ and GaF₃ from their metals' oxides and F₂, with O₂ given off, were compared with measured ones, at 298 K and with r²SCAN's harmonic modes. HSE06's were 2.5% off (0.05 eV for each F; a root mean square), within our bar of 0.2 eV, r²SCAN's and DD-PBE0's 3%, and HISS's 6%. HSE06's gap of amorphous InGaZnO₄ is 21% under measured ones, and DD-PBE0's and HISS's are 8 to 9% over."], "members": [{"member": "cell 1, site 76", "note": "Its own metals are Zn3.", "r²SCAN": -3.55, "HSE06": -3.61, "DD-PBE0": -4.13, "HISS": -4.28, "HSE06, relaxed": -3.62}, {"member": "cell 1, site 86", "note": "Its own metals are GaZn.", "r²SCAN": -3.5, "HSE06": -3.57, "DD-PBE0": -4.1, "HISS": -4.21, "HSE06, relaxed": -3.58}, {"member": "cell 2, site 108", "note": "Its own metals are Zn3.", "r²SCAN": -3.8, "HSE06": -3.88, "DD-PBE0": -4.4, "HISS": -4.53, "HSE06, relaxed": -3.88}, {"member": "cell 2, site 142", "note": "Its own metals are GaZn2. A form of it settled lower while its hops were searched.", "r²SCAN": -3.58, "HSE06": -3.66, "DD-PBE0": -4.18, "HISS": -4.3, "HSE06, relaxed": -3.67}, {"member": "cell 3, site 119", "note": "Its own metals are Zn2.", "r²SCAN": -3.2, "HSE06": -3.23, "DD-PBE0": -3.72, "HISS": -3.81, "HSE06, relaxed": -3.23}, {"member": "cell 3, site 84", "note": "Its own metals are Zn2.", "r²SCAN": -3.33, "HSE06": -3.43, "DD-PBE0": -3.94, "HISS": -4.06, "HSE06, relaxed": -3.44}, {"member": "cell 4, site 130", "note": "Its own metals are Zn2.", "r²SCAN": -3.8, "HSE06": -3.87, "DD-PBE0": -4.35, "HISS": -4.4, "HSE06, relaxed": -3.87}, {"member": "cell 4, site 141", "note": "Its own metals are Zn2.", "r²SCAN": -3.5, "HSE06": -3.59, "DD-PBE0": -4.1, "HISS": -4.22, "HSE06, relaxed": -3.62}, {"member": "cell 5, site 116", "note": "Its own metals are Zn4.", "r²SCAN": -3.6, "HSE06": -3.63, "DD-PBE0": -4.15, "HISS": -4.29, "HSE06, relaxed": -3.63}, {"member": "cell 5, site 117", "note": "Its own metals are Zn3.", "r²SCAN": -3.32, "HSE06": -3.36, "DD-PBE0": -3.88, "HISS": -4.01, "HSE06, relaxed": -3.37}, {"member": "cell 6, site 100", "note": "Its own metals are Zn3.", "r²SCAN": -3.15, "HSE06": -3.18, "DD-PBE0": -3.69, "HISS": -3.84, "HSE06, relaxed": -3.18}, {"member": "cell 6, site 91", "note": "Its own metals are GaZn2.", "r²SCAN": -3.19, "HSE06": -3.19, "DD-PBE0": -3.7, "HISS": -3.81, "HSE06, relaxed": -3.2}, {"member": "cell 7, site 131", "note": "Its own metals are Zn3.", "r²SCAN": -3.34, "HSE06": -3.42, "DD-PBE0": -3.98, "HISS": -4.27, "HSE06, relaxed": -3.43}, {"member": "cell 7, site 147", "note": "Its own metals are Zn2.", "r²SCAN": -3.01, "HSE06": -3.08, "DD-PBE0": -3.62, "HISS": -3.85, "HSE06, relaxed": -3.09}], "agreement": {"margin": 0.05, "all methods": {"on_each_member's_sign": {"agree": 14, "disagree": 0}, "on_each_pair's_order": {"agree": 67, "disagree": 1, "too_close_to_tell": 23}}, "HSE06 against r²SCAN": {"on_each_member's_sign": {"agree": 14, "disagree": 0}, "on_each_pair's_order": {"agree": 77, "disagree": 0, "too_close_to_tell": 14}, "mean_difference": -0.0593, "mean_absolute_difference_as_percent_of_the_mean_size": 1.7, "mean_absolute_difference_in_changes_between_members_as_percent_of_their_mean_size": 11.7}, "DD-PBE0 against r²SCAN": {"on_each_member's_sign": {"agree": 14, "disagree": 0}, "on_each_pair's_order": {"agree": 76, "disagree": 0, "too_close_to_tell": 15}, "mean_difference": -0.576, "mean_absolute_difference_as_percent_of_the_mean_size": 16.9, "mean_absolute_difference_in_changes_between_members_as_percent_of_their_mean_size": 15.8}, "HISS against r²SCAN": {"on_each_member's_sign": {"agree": 14, "disagree": 0}, "on_each_pair's_order": {"agree": 70, "disagree": 1, "too_close_to_tell": 20}, "mean_difference": -0.715, "mean_absolute_difference_as_percent_of_the_mean_size": 20.9, "mean_absolute_difference_in_changes_between_members_as_percent_of_their_mean_size": 32.8}, "HSE06, relaxed against r²SCAN": {"on_each_member's_sign": {"agree": 14, "disagree": 0}, "on_each_pair's_order": {"agree": 75, "disagree": 0, "too_close_to_tell": 16}, "mean_difference": -0.0671, "mean_absolute_difference_as_percent_of_the_mean_size": 2.0, "mean_absolute_difference_in_changes_between_members_as_percent_of_their_mean_size": 13.5}}}, {"quantity": "the barrier of the lowest hop found at charge −1 (F moves to another place), in eV", "methods_and_checks": ["Plane-wave PAW DFT in our DFT code, in periodic amorphous cells of about 72 metal atoms that a learned potential quenched and r²SCAN relaxed. r²SCAN found the structures, and the hybrids are single points there. DD-PBE0 has 1/ε∞ of exact exchange, and HISS is a double range-separated hybrid. Each site is an O that was chosen at random, apart from its cell's others. \"HSE06, relaxed\" is no single point, but has each structure converged again in HSE06. At each charge DFT relaxed starting structures about the site. Where a first round of those gave a form of the wanted sort, with an even number of electrons, a learned potential proposed more. The lowest form of that sort was taken, which needn't be the lowest in the cell. Where hops were searched, it then settled, step by step, into any lower minimum that it reaches with its charge kept, either over less than 0.2 eV or, if that minimum is no hop away, by a way no higher than its lowest hop. The film wasn't annealed about it. Only the ion F⁻ was searched, between the film's atoms or in the place of an O that it pushes out. The first starts lay within about 3.5 Å of the chosen O, and were followed wherever they relaxed to. A hop moves the defect by over 1.5 Å, or changes which anions are bonded to each other. It keeps its charge all the way, and in r²SCAN has a barrier back of at least 0.15 eV. Ways on which the charge leaves for a band weren't aimed at, and don't count. A move of under 2.5 Å counts only if the ion both loses a metal and gains one. Changing places with an O was hardly searched. A hop may only cross the void that it's in, and leaving that can take several times as much, so the lowest doesn't show how mobile it is. A hop's barrier is r²SCAN's highest saddle over the start, with no zero-point energy or correction for images. Where it has several, those within 0.1 eV of that one were tested too, and some lower ones, as where its prefactor is large. Its rate adds the waiting time over any of them that lengthens the wait by a quarter or more in some method. An untested one may still be the slowest. A rate is along that one way, and counts no time in any minimum but the start. A hop's end may fall further. A single hop may be undone, so these aren't the activation energies of diffusion. A hop is a site's lowest of its sort in r²SCAN, even where the defect would sooner ionise. A site has no value where none of that sort was converged, and may have none where its search suggests a lower one, so those that have one needn't be typical. Nor has it one in a method in which the hop is shallow, with a filled level at its start or a counted saddle over the conduction edge or within 0.3 eV of it. Of a site's hops that end with the same sort of bonds among anions, only the lowest counts, and none does where a lower way was left unjoined. At 14 sites of seven such defects in two compositions, r²SCAN's search was repeated with about twice the starts and paths. Two, of F and Cl in an O's place, found lower starts and hadn't ended. Of the others' 14 lowest barriers, eight stayed within 0.05 eV, and six fell, by 3 to 23%, so a lower hop is often missed. Converged again in cells four times as large, in r²SCAN at the lower cutoff, 13 barriers moved by 0.06 eV (root mean square; 4% of their mean), and one of them by about 20%. Another, which moves 26 atoms, didn't converge there. At the same structures, 94 r²SCAN barriers, none of them O₂'s, differed in VASP by 0.05 eV (root mean square; 4% of their mean), and the oxide ion's by 9%. Against the RPA at the same structures, 131 barriers of F, Cl, N₂ and the oxide ion differed by 8% in r²SCAN, 4% in HSE06, 5% in DD-PBE0 and 14% in HISS (root mean squares, over their mean of 1.3 eV). These defects' prefactors weren't tested, and nor was the harmonic approximation. We know of no measured barrier or rate that is surely this defect's, so these values are unchecked."], "members": [{"member": "cell 1, site 76", "note": "Its own metals are Zn3.", "r²SCAN": 0.46, "HSE06": 0.47, "DD-PBE0": 0.47, "HISS": 0.48, "HSE06, relaxed": 0.47}, {"member": "cell 1, site 86", "note": "Its own metals are GaZn.", "r²SCAN": 0.82, "HSE06": 0.87, "DD-PBE0": 0.9, "HISS": 1.01, "HSE06, relaxed": 0.87}, {"member": "cell 2, site 108", "note": "Its own metals are Zn3.", "r²SCAN": 1.17, "HSE06": 1.24, "DD-PBE0": 1.28, "HISS": 1.39, "HSE06, relaxed": 1.24}, {"member": "cell 2, site 142", "note": "Its own metals are GaZn2. It starts from a lower form than the first search's, into which it settled.", "r²SCAN": 0.49, "HSE06": 0.52, "DD-PBE0": 0.53, "HISS": 0.5, "HSE06, relaxed": 0.53}, {"member": "cell 3, site 119", "note": "Its own metals are Zn2.", "r²SCAN": 0.95, "HSE06": 0.98, "DD-PBE0": 0.94, "HISS": 0.85, "HSE06, relaxed": 0.98}, {"member": "cell 3, site 84", "note": "Its own metals are Zn2.", "r²SCAN": 0.84, "HSE06": 0.9, "DD-PBE0": 0.9, "HISS": 0.91, "HSE06, relaxed": 0.9}, {"member": "cell 4, site 141", "note": "Its own metals are Zn2.", "r²SCAN": 0.54, "HSE06": 0.58, "DD-PBE0": 0.58, "HISS": 0.58, "HSE06, relaxed": 0.6}, {"member": "cell 5, site 116", "note": "Its own metals are Zn4.", "r²SCAN": 1.3, "HSE06": 1.34, "DD-PBE0": 1.37, "HISS": 1.52, "HSE06, relaxed": 1.35}, {"member": "cell 5, site 117", "note": "Its own metals are Zn3.", "r²SCAN": 0.63, "HSE06": 0.62, "DD-PBE0": 0.62, "HISS": 0.57, "HSE06, relaxed": 0.62}, {"member": "cell 6, site 100", "note": "Its own metals are Zn2.", "r²SCAN": 1.02, "HSE06": 1.06, "DD-PBE0": 1.06, "HISS": 1.11, "HSE06, relaxed": 1.06}, {"member": "cell 6, site 91", "note": "Its own metals are GaZn2.", "r²SCAN": 0.74, "HSE06": 0.75, "DD-PBE0": 0.77, "HISS": 0.85, "HSE06, relaxed": 0.75}, {"member": "cell 7, site 131", "note": "Its own metals are Zn3.", "r²SCAN": 0.35, "HSE06": 0.36, "DD-PBE0": 0.35, "HISS": 0.35, "HSE06, relaxed": 0.36}, {"member": "cell 7, site 147", "note": "Its own metals are Zn2.", "r²SCAN": 0.64, "HSE06": 0.7, "DD-PBE0": 0.72, "HISS": 0.83, "HSE06, relaxed": 0.7}], "agreement": {"margin": 0.05, "all methods": {"on_each_member's_sign": {"agree": 13, "disagree": 0}, "on_each_pair's_order": {"agree": 68, "disagree": 2, "too_close_to_tell": 8}}, "HSE06 against r²SCAN": {"on_each_member's_sign": {"agree": 13, "disagree": 0}, "on_each_pair's_order": {"agree": 72, "disagree": 0, "too_close_to_tell": 6}, "mean_difference": 0.0338, "mean_absolute_difference_as_percent_of_the_mean_size": 4.6, "mean_absolute_difference_in_changes_between_members_as_percent_of_their_mean_size": 8.2}, "DD-PBE0 against r²SCAN": {"on_each_member's_sign": {"agree": 13, "disagree": 0}, "on_each_pair's_order": {"agree": 70, "disagree": 0, "too_close_to_tell": 8}, "mean_difference": 0.0415, "mean_absolute_difference_as_percent_of_the_mean_size": 5.8, "mean_absolute_difference_in_changes_between_members_as_percent_of_their_mean_size": 13.1}, "HISS against r²SCAN": {"on_each_member's_sign": {"agree": 13, "disagree": 0}, "on_each_pair's_order": {"agree": 68, "disagree": 2, "too_close_to_tell": 8}, "mean_difference": 0.0769, "mean_absolute_difference_as_percent_of_the_mean_size": 13.3, "mean_absolute_difference_in_changes_between_members_as_percent_of_their_mean_size": 36.7}, "HSE06, relaxed against r²SCAN": {"on_each_member's_sign": {"agree": 13, "disagree": 0}, "on_each_pair's_order": {"agree": 72, "disagree": 0, "too_close_to_tell": 6}, "mean_difference": 0.0369, "mean_absolute_difference_as_percent_of_the_mean_size": 5.0, "mean_absolute_difference_in_changes_between_members_as_percent_of_their_mean_size": 8.6}}}]}